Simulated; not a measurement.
{"step": "CH3NC(CH3)NCH* + O* → CH3NC(CH3)NC* + OH*", "face": "Ni(111)", "about": "Part of a network of reactions for the thermal atomic layer deposition of Ni on itself. The slab was cut from the crystal at rev-vdW-DF2's lattice (a = 3.497 Å), and is 6.1 Å thick, with its lowest 50% of atoms held. It's a magnet in rev-vdW-DF2, with up to 0.7 μB on an atom, and the learned potentials that proposed its structures take no spin. In rev-vdW-DF2's tests of this slab with Cl, CO and an adatom, a finer k-mesh than the energies' moved an energy of adsorption by up to 0.01 eV (0.8%), a wider cell (where the site was the same) by 0.007 eV (0.4%), and more held layers by 0.01 eV (0.6%), where the percentages are of those energies' mean size. r²SCAN+rVV10 makes the clean slab a stronger magnet than rev-vdW-DF2 does (0.81 μB an atom against 0.65), and can stand apart on it: counted from CH₄ and H₂, it puts a C atom 0.48 eV higher, against at most 0.13 on the pure metals without spin.", "method": "Plane-wave PAW DFT in our DFT code. rev-vdW-DF2 made the structures and vibrations, from starts that learned potentials proposed, and r²SCAN+rVV10, optB88-vdW and RPBE are single points on those structures. optB88-vdW is close kin to rev-vdW-DF2, so their agreement shows little, and RPBE has no dispersion, so it binds large fragments too weakly. A star marks what is adsorbed. Each fragment is alone in its cell on a clean face, where a film that grows is crowded and rough. Energies are electronic, with no zero-point energy unless they say so. The slab is Ni64, with its lowest 32 atoms held, in a cell of 0.85 nm² by 25 Å, with a dipole correction. Its k-mesh is 2×2 shifted for structures and 3×3 shifted for energies, which are extrapolated from a Gaussian smearing of 0.2 eV. Each energy had a search for lower electronic states. rev-vdW-DF2's also tested for a magnet, and the other methods have spin only where it found one. Wavenumbers are with the slab held still, so by the reduced mass the stretch of a bond to one of its atoms is too low, by up to about half where that atom is much the lighter. Reactants and products are each at their lowest found, and apart, from runs that aren't among those timed here. Atoms count as bonded within 1.22 times the sum of their covalent radii plus 0.1 Å, and hollows of different stacking aren't told apart.", "search": "The learned potential PET-MAD began 18 scans and 40 guesses with the bonds half made, and refined the lowest, which it also tried at 24 other places. Another learned potential climbed from 32 copies of the lowest tops. DFT tried 4 of the lowest paths, and a lower one may exist. Moves between sites and conformers are taken to be faster than the step. One calculator jumped between all these structures, which is the likely cause of any warning on its trajectory's energy.", "known_errors": ["Against 15 barriers of small molecules on Ru, Rh, Ir and NiAl, derived from measurements (three are those of functionals that match molecular beams, one of them RPBE), the mean absolute error was 0.41 eV (46% of the mean size) in rev-vdW-DF2, 0.50 (55%) in r²SCAN+rVV10, 0.35 (39%) in optB88-vdW and 0.16 (18%) in RPBE. On average rev-vdW-DF2 put the 7 from the gas 0.56 eV (77%) too low, the 5 splittings on the surface 0.29 eV (31%) too low and the 3 recombinations 0.28 eV (22%) too high. In rev-vdW-DF2, 29 differences between them of over 0.2 eV (0.87 on average) were 58% off, and 86% had the right sign. So rev-vdW-DF2 missed our pass mark (0.2 eV and 25%, with differences under 50% off and 85% right in sign). RPBE met it. Trends between faces are barely tested. No measured case had a halogen, a precursor or a large ligand, or was on Mo or a silicide.", "A random 162 steps were searched again on PET-MAD alone, about three times as hard and from another seed. In rev-vdW-DF2 its top was over 0.1 eV lower (about 14% of a typical barrier) in 24, and that much higher in 11. Only 10 of the lower ones were converged saddles that lead to the products, and those were at most 0.5 eV lower.", "As a test of the program alone, VASP made r²SCAN+rVV10 single points on the same structures for 1099 steps of smaller fragments without spin. Its barriers differed from our DFT code's by a mean 0.004 eV (0.6% of their mean size), and by at most 0.03."], "outcome": "The top is a saddle that was converged on DFT's forces, with a negative curvature along its mode. DFT relaxations from its two sides gave the structures before and after it. Those could stop at 0.05 eV/Å, so either may be a shelf and no true minimum.", "top_above_the_reactants_eV": {"rev-vdW-DF2": 1.38, "r²SCAN+rVV10": 1.3, "optB88-vdW": 1.4, "RPBE": 1.39, "range": "0.10 eV, 7% of their mean size (0.10 eV without RPBE)"}, "reaction_energy_eV": {"rev-vdW-DF2": -0.16, "r²SCAN+rVV10": -0.19, "optB88-vdW": -0.19, "RPBE": -0.35, "range": "0.19 eV, 85% of their mean size (0.03 eV without RPBE)", "signs": "agree"}, "rates": {"about": "By transition-state theory, at kT/h over the highest in free energy of the top and the two sides, with no tunnelling, diffusion or count of equivalent paths. Where two fragments meet, a constant is per site, and is to be multiplied by both coverages. The adsorbate's atoms vibrate harmonically on a rigid slab, with imaginary modes and those under 50 cm⁻¹ raised to that, which understates the entropy of what is loosely bound.", "°C": [200, 300, 400], "forward": {"rev-vdW-DF2_zero_point_change_to_the_top_eV": -0.16, "rev-vdW-DF2_prefactor_over_the_top_at_300_°C_per_s": "1.2e+13", "log10_rate_constant_per_s": {"rev-vdW-DF2": [0.0, 2.4, 4.0], "r²SCAN+rVV10": [0.9, 3.1, 4.7], "optB88-vdW": [-0.2, 2.2, 3.9], "RPBE": [-0.1, 2.3, 3.9], "range": [1.1, 0.9, 0.8], "range_without_RPBE": [1.1, 0.9, 0.8]}}, "backward": {"rev-vdW-DF2_zero_point_change_to_the_top_eV": -0.15, "rev-vdW-DF2_prefactor_over_the_top_at_300_°C_per_s": "7.7e+12", "log10_rate_constant_per_s": {"rev-vdW-DF2": [-2.0, 0.6, 2.5], "r²SCAN+rVV10": [-1.4, 1.1, 2.9], "optB88-vdW": [-2.6, 0.1, 2.0], "RPBE": [-4.2, -1.2, 0.9], "range": [2.8, 2.3, 2.0], "range_without_RPBE": [1.2, 1.0, 0.9]}}}, "in_rev-vdW-DF2": {"apart": {"CH3NC(CH3)NCH*": "C to 2 Ni; N to 2 Ni; N to 1 Ni", "O*": "O to 3 Ni", "CH3NC(CH3)NC*": "C to 3 Ni; N to 1 Ni", "OH*": "O to 3 Ni"}, "along_the_path": {"before": {"eV_against_the_top_on_the_structures_mesh": -1.37, "parting_C1–H2_Å": 1.1, "forming_H2–O14_Å": 2.7, "bonded": "C to 2 Ni; N to 2 Ni; N to 1 Ni; O to 3 Ni"}, "top": {"eV_against_the_top_on_the_structures_mesh": 0.0, "parting_C1–H2_Å": 1.43, "forming_H2–O14_Å": 1.26, "bonded": "C to 2 Ni; N to 2 Ni; N to 1 Ni; O to 3 Ni"}, "after": {"eV_against_the_top_on_the_structures_mesh": -0.61, "parting_C1–H2_Å": 3.37, "forming_H2–O14_Å": 0.97, "bonded": "C to 3 Ni; N to 2 Ni; N to 1 Ni; O to 3 Ni"}}, "at_the_top": {"bonds_to_the_slab_Å": {"C1–Ni(s)": [1.84, 2.1], "N3–Ni(s)": [1.96, 2.03], "N9–Ni(s)": [1.96], "O14–Ni(s)": [1.89, 1.96, 2.06]}, "own_bonds_Å": {"C1–N3": 1.34, "N3–C4": 1.39, "C4–C5": 1.5, "C4–N9": 1.3, "N9–C10": 1.46, "H2–O14": 1.26}, "bader_charge_e": -1.22, "bader_charges_e": {"C1": 0.07, "N3": -1.2, "C4": 1.0, "C5": 0.03, "N9": -1.1, "C10": 0.32, "O14": -1.0}, "work_function_eV": {"clean": 5.33, "with_it": 3.86}, "d_band_centre_of_the_bonded_atoms_when_clean_eV": -1.46, "moment_of_the_cell_μB": {"clean": 41.45, "with_it": 40.18}, "largest_move_of_a_slab_atom_Å": 0.22, "wavenumbers_cm-1": "1616i 56 76 103 110 124 177 212 242 271 307 334 342 388 436 518 525 579 653 789 939 1002 1009 1064 1085 1120 1201 1271 1350 1359 1387 1413 1422 1435 1449 1559 2919 2949 2977 3006 3012 3047", "structure_Å": "C1 0.00 0.00 1.43; H2 0.85 1.09 1.80; N3 -0.56 -1.21 1.59; C4 -0.48 -2.19 2.58; C5 -0.23 -1.76 3.99; H6 0.11 -0.72 4.00; H7 -1.15 -1.82 4.59; H8 0.53 -2.39 4.47; N9 -0.66 -3.40 2.15; C10 -0.71 -4.53 3.06; H11 0.19 -5.15 2.93; H12 -1.58 -5.16 2.80; H13 -0.79 -4.22 4.12; O14 1.56 2.04 1.38; Ni(s) -0.77 0.81 -0.04; Ni(s) 0.56 -1.43 -0.01; Ni(s) -1.93 -1.38 0.10; Ni(s) -0.73 -3.64 0.20; Ni(s) 1.81 0.66 0.01; Ni(s) 0.49 2.91 0.09; Ni(s) 2.98 2.81 0.10"}}, "run_times": ["a search for a fragment's poses with the learned potential PET-MAD (77 atoms): 590 s on 16 vCPUs (AMD EPYC).", "a search for a step's saddles with the learned potential PET-MAD (78 atoms): 1,876 s on 16 vCPUs (Intel Xeon).", "rev-vdW-DF2 search for a saddle and its ends in our DFT code, with the learned potential PET-MAD choosing the steps, 2 runs (78 atoms): 927 to 4,084 s each on 16 vCPUs (Intel Xeon).", "rev-vdW-DF2 relaxation of a slab in our DFT code (64 atoms): 78 s on 16 vCPUs (AMD EPYC).", "rev-vdW-DF2 single point on a slab in our DFT code, with a search for lower electronic states, 3 runs (64 to 78 atoms): 123 to 237 s each on 16 vCPUs (AMD EPYC).", "r²SCAN+rVV10 single point on a slab in our DFT code, with a search for lower electronic states, 2 runs (64 to 78 atoms): 462 to 859 s each on 16 vCPUs (AMD EPYC).", "optB88-vdW single point on a slab in our DFT code, with a search for lower electronic states, 2 runs (64 to 78 atoms): 448 to 463 s each on 16 vCPUs (Intel Xeon).", "RPBE single point on a slab in our DFT code, with a search for lower electronic states, 2 runs (64 to 78 atoms): 161 to 187 s each on 16 vCPUs (AMD EPYC, Intel Xeon).", "searches for saddles and their ends with a learned potential, and not DFT (78 atoms): 14 s on one shared H100.", "rev-vdW-DF2 force constants of an adsorbate by finite differences in our DFT code, 3 runs (78 atoms): 734 to 865 s each on 16 vCPUs (AMD EPYC, Intel Xeon)."]}